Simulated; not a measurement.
{"formula": "C9H24Al2N2", "space_group": "P2/c", "property": "spin–orbit splittings at the band edges", "method": {"name": "r²SCAN with spin–orbit coupling", "program": "dft", "known_error": "In our tests on 11 semiconductors with no atom heavier than tellurium, r²SCAN's split-off energies were typically 5% under the measured ones (in Carrier and Wei, arXiv:cond-mat/0403409), while its gaps are usually too narrow, and its spin splittings have had only one test against measurement (Sakano et al., arXiv:1205.3005)."}, "notes": ["The bands, and so the gap, were made self-consistent with spin–orbit coupling, with no atom moved.", "The crystal has an inversion, which with time reversal keeps every level twofold, so no band's spins are split.", "Coordinates of k are in the reciprocal axes of the conventional cell.", "The remaining notes are on the crystal's structure and ground state.", "In a crystal of molecules, the gap in r²SCAN+rVV10 was typically 35 to 45% narrower than by G₀W₀ in our tests."], "structure": {"cell": {"a": 7.598, "b": 7.19, "c": 12.596, "beta": 114.47}, "sites": [["N", "4g", 0.1711, 0.1931, 0.2926], ["H", "4g", 0.0015, 0.0178, 0.8214], ["H", "4g", 0.1652, 0.3259, 0.8196], ["H", "4g", 0.1597, 0.2803, 0.6159], ["H", "4g", 0.1783, 0.0757, 0.5451], ["H", "4g", 0.2214, 0.2166, 0.1412], ["H", "4g", 0.2045, 0.2979, 0.9667], ["H", "4g", 0.2664, 0.4217, 0.2245], ["H", "4g", 0.3465, -0.0031, 0.4163], ["H", "4g", 0.3765, 0.2296, 0.6037], ["H", "4g", 0.3621, 0.0104, 0.7793], ["H", "4g", 0.3847, 0.3982, 0.9316], ["H", "4g", 0.4728, 0.175, 0.3783], ["Al", "4g", 0.1187, 0.3595, 0.4067], ["C", "2e", 0, 0.0704, 0.25], ["C", "4g", 0.165, 0.3063, 0.1906], ["C", "4g", 0.2188, 0.2233, 0.5569], ["C", "4g", 0.2281, 0.3921, 0.9055], ["C", "4g", 0.3492, 0.0811, 0.3451]], "relaxed_in": "r²SCAN+rVV10", "starting_structure": "a measured one from the Crystallography Open Database"}, "values": {"r²SCAN_gap_without_the_coupling_eV": 5.42, "r²SCAN_gap_with_the_coupling_eV": 5.43, "valence_top_at": "near k = (0.17, 0, −0.58)", "conduction_bottom_at": "Γ", "valence_spin_splitting_meV": 0, "valence_spin_splitting_coefficient_α_eV_Å": 0, "conduction_spin_splitting_meV": 0, "conduction_spin_splitting_coefficient_α_eV_Å": 0}, "ground_state": {"method": "r²SCAN+rVV10", "program": "dft", "energy_above_hull_meV_per_atom": 227, "magnetic_order": "none"}, "notes_on_the_results": {"notes": ["Without the coupling, neither edge is a threefold level that lies clear of the other bands, so no split-off energy is given.", "The remaining notes are on the crystal's structure and ground state.", "Its volume ends 7% smaller than in the measured structure from which it began. The calculation leaves out thermal and zero-point expansion."]}, "run_times": {"this_property": ["r²SCAN single point, 2 runs (74 atoms): 7 s (18 k-points) and 11 s (60 k-points) on 16 vCPUs (AMD EPYC).", "r²SCAN single point with band energies, 2 runs (74 atoms, 18 k-points): 10 s (bands at 31 k-points) and 19 s (bands at 69 k-points) on 16 vCPUs (AMD EPYC).", "r²SCAN+SOC single point with band energies (74 atoms, 18 k-points, with a search for the band edges over many further k-points): 25 s on 16 vCPUs (AMD EPYC).", "Together these used 19 vCPU-minutes."]}}